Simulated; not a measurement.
{"material": "P6/mmm BaAg₅(11-21) on C2/m Hf₂Te(100)", "family": "joints between two conductors", "design": {"substrate": "Hf2Te", "film": "BaAg5", "fit": 1}, "method": "One abrupt interface between two stoichiometric slabs in vacuum, at 0 K, with the film strained to the substrate. Each crystal was relaxed beforehand in r²SCAN+rVV10 in VASP. The learned potential PET-MAD ranked its faces and endings, and with D3 chose the arrangement, and but for a ferromagnet set the film's thinning and inner displacements and each slab's far face, which DFT holds as they are. r²SCAN+rVV10 in our DFT code (PAW, 480 eV, dipole correction) relaxed up to 6 Å on each side of the interface, and the same atoms of each slab alone, for up to three pairs of endings. The values are those of the pair with the highest work of separation less what its two cuts cost in the potential.", "check_against_measurements": {"summary": "The works were compared with published values for 30 pairs. The 6 pairs of solid elements, whose values rest on estimated surface energies, were 0.27 J/m² off (root mean square), but the 24 of a metal on a carbide, nitride or boride, mostly measured as liquid drops and then raised by 28% (the median by which the solid metals' calculated surface energies exceed their liquids' measured surface tensions), were 1.3 J/m² too high on average, and their differences hardly beat predicting none (1.15 against 1.26 J/m²). The work functions of 41 faces, nearly all of elements, were 0.31 eV off, and 0.11 eV too low on average. Works between other compounds, and the distance, are unchecked. About a fifth of the library was added after this comparison: most of its magnets, ordered alloys and semimetals, every crystal of over 24 atoms, and those with Pr, Nd or a noble gas.", "properties": {"work of separation": {"bar": "missed, with an error in a change of 1.18 J/m², against a bar of 0.45 and 1.44 for predicting no change", "least_change_taken_as_resolved": "1.45 J/m²"}, "contact potential": {"bar": "missed, with an error in a change of 0.41 eV, against a bar of 0.30 and 0.82 for predicting no change", "least_change_taken_as_resolved": "0.45 eV"}}}, "known_limit": "Where a line on other endings gives only their values, their warnings weren't printed. Such an ending may have a field, charge in its bands, next to no gap or rearranged atoms, as about half of those in a test of junctions did.", "warnings": ["Nothing tests whether the two crystals would react, or whether this interface could be grown. Other faces, endings or oxygen contents can give very different values."], "substrate": {"formula": "Hf2Te", "space_group": "C2/m", "lattice_lengths_A": [15.157, 3.735, 10.036], "face": "(100)", "cells_in_the_ending": 1, "outer_planes_before_relaxing": "Hf₂Te, Te at 0.8 Å, Hf at 2.1 Å, Hf₂ at 2.5 Å", "bare_work_function_eV": 4.09}, "film": {"formula": "BaAg5", "space_group": "P6/mmm", "lattice_lengths_A": [5.825, 5.825, 4.541], "face": "(11-21)", "cells_in_the_ending": 1, "outer_planes_before_relaxing": "BaAg₄, Ag at 1.2 Å, BaAg₄ at 2.5 Å", "bare_work_function_eV": 3.3}, "fit": "2 cells of BaAg₅(11-21) on 3 of Hf₂Te(100), with [1-100] along [001], in 112.4 Å² and 132 atoms; the film is strained by +3.9% and −0.5% in the plane and −1.5% along its normal", "values": {"work_of_separation_J_per_m2": 1.48, "shortest_distance_across_A": 2.78, "contact_potential_eV": -0.78}, "standard_errors": {}, "definitions": {"work_of_separation_J_per_m2": "The energy to part the interface into two relaxed slabs, with the film still strained.", "shortest_distance_across_A": "The shortest distance between an atom of the substrate and one of the film.", "contact_potential_eV": "The film's work function less the substrate's, on the bare faces that join."}, "search": ["the learned potential PET-MAD, with D3's dispersion, relaxed 32 placings of 2 pairs of endings, and has a work of separation of 1.53 J/m² for this one", "Hf₂Te ends, before relaxing and in one cell of its face, in Hf₂Te, Te at 0.8 Å, Hf at 2.1 Å, Hf₂ at 2.5 Å", "BaAg₅ ends, before relaxing and in one cell of its face, in BaAg₄, Ag at 1.2 Å, BaAg₄ at 2.5 Å"], "other_endings": ["in the same DFT with BaAg₅ ending in Ag, BaAg₄ at 1.2 Å, Ag at 2.5 Å, which ranks 0.09 J/m² behind: contact potential −0.74 eV and work of separation 1.39 J/m²"], "bonding": "shortest distance across 2.78 Å (Ag–Te, the film's atom first); contacts within 1.17 times their covalent radii and 0.7 Å of both atoms' shortest: Ag–Te 3.6 per nm² at 2.78–3.15 Å, Ag–Hf 8.9 per nm² at 2.84–3.15 Å, Ba–Hf 1.8 per nm² at 3.25–3.41 Å, Ba–Te 3.6 per nm² at 3.36–3.88 Å", "structure": {"cell_A": [[0.0, 10.036, 0.0], [-11.204, 0.0, 0.0], [0.0, 0.0, 40.32]], "symbols": "Te Hf Hf Te Hf Hf Hf Hf Te Hf Hf Te Te Hf Hf Te Hf Hf Hf Hf Te Hf Hf Te Te Hf Hf Te Hf Hf Hf Hf Te Hf Hf Te Te Hf Hf Te Hf Hf Hf Hf Te Hf Hf Te Te Hf Hf Te Hf Hf Hf Hf Te Hf Hf Te Te Hf Hf Te Hf Hf Hf Hf Te Hf Hf Te Ag Ba Ag Ag Ag Ag Ag Ba Ag Ag Ag Ag Ag Ba Ag Ag Ag Ag Ag Ba Ag Ag Ag Ag Ag Ba Ag Ag Ag Ag Ag Ba Ag Ag Ag Ag Ag Ba Ag Ag Ag Ag Ag Ba Ag Ag Ag Ag Ag Ba Ag Ag Ag Ag Ag Ba Ag Ag Ag Ag", "substrate_atoms": 72, "positions_from_the_learned_potential_A": [[-5.6, 2.02, 7.41], [-3.74, 4.26, 7.54], [-5.6, 6.56, 7.78], [-3.74, 8.78, 8.18], [-3.74, 1.33, 9.51], [-5.6, 3.9, 9.91], [-3.73, 6.23, 10.05], [-5.6, 8.8, 10.41], [-5.6, 1.37, 11.75], [-3.73, 3.51, 12.41], [-5.6, 5.85, 12.43], [-3.73, 8.12, 12.51], [-7.47, 2.03, 15.01], [-5.6, 4.29, 15.1], [-7.47, 6.64, 15.12], [-5.61, 8.8, 15.82], [-5.6, 1.38, 17.14], [-7.56, 3.9, 17.52], [-5.6, 6.22, 17.64], [-3.71, 8.85, 17.99], [-3.74, 1.38, 19.42], [-5.59, 3.69, 19.64], [-3.69, 5.93, 20.06], [-5.59, 8.16, 20.02], [-1.87, 2.02, 7.41], [-0.0, 4.26, 7.54], [-1.87, 6.56, 7.78], [-0.0, 8.78, 8.18], [-0.0, 1.33, 9.51], [-1.87, 3.9, 9.91], [-0.0, 6.23, 10.05], [-1.87, 8.8, 10.41], [-1.87, 1.37, 11.75], [-0.0, 3.51, 12.41], [-1.87, 5.85, 12.43], [-0.0, 8.12, 12.51], [-3.73, 2.03, 15.01], [-1.87, 4.29, 15.1], [-3.73, 6.64, 15.12], [-1.86, 8.8, 15.78], [-1.88, 1.35, 17.14], [-3.64, 3.9, 17.51], [-1.85, 6.27, 17.59], [-11.19, 8.8, 17.98], [-11.2, 1.31, 19.32], [-1.84, 3.47, 20.01], [-0.01, 5.82, 19.93], [-1.87, 8.18, 20.09], [-9.34, 2.02, 7.41], [-7.47, 4.26, 7.54], [-9.34, 6.56, 7.78], [-7.47, 8.78, 8.18], [-7.47, 1.33, 9.51], [-9.34, 3.9, 9.91], [-7.47, 6.23, 10.05], [-9.34, 8.8, 10.41], [-9.34, 1.37, 11.75], [-7.47, 3.51, 12.41], [-9.34, 5.85, 12.43], [-7.47, 8.12, 12.51], [-11.2, 2.03, 15.01], [-9.34, 4.29, 15.1], [-11.2, 6.64, 15.12], [-9.33, 8.8, 15.78], [-9.32, 1.34, 17.14], [-11.19, 3.88, 17.55], [-9.34, 6.27, 17.6], [-7.49, 8.84, 18.01], [-7.46, 1.38, 19.43], [-9.36, 3.47, 20.04], [-7.49, 5.92, 20.07], [-9.34, 8.14, 20.12], [-6.8, 2.32, 32.91], [-10.27, 2.31, 32.26], [-10.31, 8.93, 32.04], [-10.31, 5.74, 32.04], [-1.93, 9.81, 31.98], [-1.93, 4.86, 31.99], [-2.66, 2.32, 30.92], [-6.31, 2.32, 29.63], [-0.67, 3.92, 29.67], [-0.67, 0.72, 29.67], [-9.12, 9.84, 29.65], [-9.12, 4.84, 29.65], [-9.87, 2.32, 28.48], [-2.3, 2.32, 27.26], [-7.9, 3.98, 27.26], [-7.9, 0.65, 27.26], [-10.7, 4.83, 27.26], [-10.7, 9.85, 27.26], [-5.89, 2.31, 26.07], [-9.53, 2.33, 24.84], [-9.42, 9.02, 24.96], [-9.47, 5.67, 24.91], [-1.05, 9.95, 24.84], [-1.09, 4.8, 24.86], [-1.92, 2.35, 23.63], [-0.09, 7.48, 22.88], [-11.18, 4.04, 22.29], [-11.06, 1.03, 22.29], [-8.45, 9.91, 22.5], [-2.68, 9.98, 22.4], [-1.2, 7.34, 32.91], [-4.67, 7.33, 32.26], [-4.71, 3.92, 32.04], [-4.71, 0.72, 32.04], [-7.53, 4.79, 31.98], [-7.53, 9.88, 31.99], [-8.26, 7.33, 30.92], [-0.71, 7.33, 29.63], [-6.27, 8.94, 29.67], [-6.27, 5.73, 29.67], [-3.51, 4.82, 29.65], [-3.52, 9.85, 29.65], [-4.27, 7.33, 28.48], [-7.9, 7.33, 27.26], [-2.3, 9.0, 27.26], [-2.3, 5.67, 27.26], [-5.1, 9.85, 27.26], [-5.1, 4.83, 27.26], [-0.28, 7.34, 26.14], [-3.94, 7.25, 24.86], [-3.92, 3.95, 24.85], [-3.89, 0.59, 24.83], [-6.7, 4.83, 24.84], [-6.71, 9.83, 24.88], [-7.49, 7.31, 23.56], [-5.7, 2.19, 22.6], [-5.39, 9.02, 22.64], [-5.57, 5.41, 22.28], [-2.74, 4.76, 22.46], [-8.43, 4.78, 22.48]], "relaxed_positions_A": [[-5.6, 2.02, 7.41], [-3.74, 4.26, 7.54], [-5.6, 6.56, 7.78], [-3.74, 8.78, 8.18], [-3.74, 1.33, 9.51], [-5.6, 3.9, 9.91], [-3.73, 6.23, 10.05], [-5.6, 8.8, 10.41], [-5.6, 1.37, 11.75], [-3.73, 3.51, 12.41], [-5.6, 5.85, 12.43], [-3.73, 8.12, 12.51], [-7.47, 2.03, 15.01], [-5.6, 4.29, 15.1], [-7.47, 6.64, 15.12], [-5.61, 8.79, 15.79], [-5.61, 1.33, 17.15], [-7.53, 3.89, 17.56], [-5.6, 6.21, 17.57], [-3.74, 8.84, 17.98], [-3.74, 1.3, 19.44], [-5.59, 3.55, 19.69], [-3.71, 5.83, 20.0], [-5.59, 8.08, 20.03], [-1.87, 2.02, 7.41], [-0.0, 4.26, 7.54], [-1.87, 6.56, 7.78], [-0.0, 8.78, 8.18], [-0.0, 1.33, 9.51], [-1.87, 3.9, 9.91], [-0.0, 6.23, 10.05], [-1.87, 8.8, 10.41], [-1.87, 1.37, 11.75], [0.0, 3.51, 12.41], [-1.87, 5.85, 12.43], [0.0, 8.12, 12.51], [-3.73, 2.03, 15.01], [-1.87, 4.29, 15.1], [-3.73, 6.64, 15.12], [-1.87, 8.79, 15.78], [-1.88, 1.32, 17.14], [-3.67, 3.9, 17.55], [-1.85, 6.22, 17.55], [-11.2, 8.8, 17.98], [-11.2, 1.27, 19.34], [-1.84, 3.4, 19.99], [-0.0, 5.78, 19.86], [-1.91, 8.11, 20.08], [-9.34, 2.02, 7.41], [-7.47, 4.26, 7.54], [-9.34, 6.56, 7.78], [-7.47, 8.78, 8.18], [-7.47, 1.33, 9.51], [-9.34, 3.9, 9.91], [-7.47, 6.23, 10.05], [-9.34, 8.8, 10.41], [-9.34, 1.37, 11.75], [-7.47, 3.51, 12.41], [-9.34, 5.85, 12.43], [-7.47, 8.12, 12.51], [-11.2, 2.03, 15.01], [-9.34, 4.29, 15.1], [-11.2, 6.64, 15.12], [-9.33, 8.78, 15.78], [-9.31, 1.31, 17.14], [-11.2, 3.85, 17.58], [-9.35, 6.22, 17.56], [-7.47, 8.84, 17.99], [-7.47, 1.32, 19.43], [-9.35, 3.4, 20.05], [-7.48, 5.83, 19.99], [-9.32, 8.08, 20.1], [-6.77, 2.32, 32.93], [-10.25, 2.32, 32.28], [-10.29, 8.94, 32.05], [-10.28, 5.74, 32.05], [-1.9, 9.81, 32.0], [-1.9, 4.87, 32.0], [-2.63, 2.32, 30.93], [-6.28, 2.32, 29.65], [-0.64, 3.93, 29.69], [-0.64, 0.72, 29.69], [-9.09, 9.84, 29.67], [-9.09, 4.84, 29.67], [-9.85, 2.32, 28.5], [-2.27, 2.32, 27.28], [-7.88, 3.99, 27.28], [-7.88, 0.66, 27.28], [-10.68, 4.83, 27.28], [-10.68, 9.85, 27.28], [-5.89, 2.32, 26.08], [-9.58, 2.34, 24.86], [-9.44, 9.0, 24.97], [-9.47, 5.68, 24.92], [-1.05, 9.92, 24.87], [-1.09, 4.8, 24.87], [-1.92, 2.33, 23.67], [-0.09, 7.46, 22.83], [-11.23, 4.01, 22.28], [-11.1, 0.99, 22.29], [-8.49, 9.89, 22.54], [-2.68, 9.93, 22.46], [-1.17, 7.34, 32.93], [-4.65, 7.34, 32.28], [-4.68, 3.92, 32.05], [-4.68, 0.73, 32.05], [-7.5, 4.79, 32.0], [-7.51, 9.89, 32.0], [-8.23, 7.34, 30.93], [-0.68, 7.34, 29.65], [-6.25, 8.94, 29.69], [-6.24, 5.74, 29.69], [-3.49, 4.82, 29.67], [-3.49, 9.86, 29.67], [-4.24, 7.34, 28.5], [-7.87, 7.34, 27.28], [-2.28, 9.0, 27.28], [-2.27, 5.68, 27.28], [-5.08, 9.85, 27.28], [-5.08, 4.83, 27.28], [-0.27, 7.35, 26.15], [-3.95, 7.26, 24.88], [-3.91, 3.96, 24.87], [-3.89, 0.58, 24.86], [-6.7, 4.83, 24.84], [-6.72, 9.83, 24.9], [-7.49, 7.31, 23.62], [-5.72, 2.21, 22.65], [-5.4, 9.01, 22.64], [-5.61, 5.4, 22.25], [-2.77, 4.72, 22.43], [-8.47, 4.82, 22.46]], "largest_force_eV_per_A": 0.042}, "run_times": ["structure search with the learned potential PET-MAD and D3 (132 atoms): 210 s on 16 vCPUs (AMD EPYC).", "r²SCAN+rVV10 relaxation of a slab in our DFT code, 5 runs (60 to 132 atoms): 52 to 672 s each on 16 vCPUs (AMD EPYC, Intel Xeon).", "r²SCAN+rVV10 single point of a slab in our DFT code, 2 runs (132 atoms): 296 to 491 s each on 60 vCPUs (AMD EPYC).", "r²SCAN+rVV10 single point of a slab in our DFT code, 3 runs (60 to 72 atoms): 100 to 171 s each on 16 vCPUs (AMD EPYC, Intel Xeon)."]}